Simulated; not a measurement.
{"fragment": "H", "formula": "H", "face": "θ-CuAl₂(101)", "about": "Part of a network of reactions for the thermal atomic layer deposition of CuAl2 on itself. The slab was cut from the crystal at rev-vdW-DF2's lattice (a = 6.044, c = 4.870 Å), and is 6.3 Å thick, with its lowest 42% of atoms held and Al and Cu outermost. In rev-vdW-DF2 its surface energy is 20% above that of the lowest face that was tried, (001), at chemical potentials midway between those of the film's equilibria with its two neighbouring solids. In rev-vdW-DF2's tests of this slab with Cl, CO and an adatom, a finer k-mesh than the energies' moved an energy of adsorption by up to 0.03 eV (2.5%), a wider cell (where the site was the same) by 0.01 eV (1.1%), and more held layers by 0.11 eV (10.4%), where the percentages are of those energies' mean size. By rev-vdW-DF2's static energies this ending would take up more Al even at the film's Al-poor limit, so a lone fragment here binds to a face that would probably be partly covered. The film is taken to be this form of the crystal, though it may grow in another, or be amorphous.", "method": "Plane-wave PAW DFT. rev-vdW-DF2 made the structures and vibrations, from starts that learned potentials proposed, and r²SCAN+rVV10, optB88-vdW and RPBE are single points on those structures. optB88-vdW is close kin to rev-vdW-DF2, so their agreement shows little, and RPBE has no dispersion, so it binds large fragments too weakly. A star marks what is adsorbed. Each fragment is alone in its cell on a clean face, where a film that grows is crowded and rough. Energies are electronic, with no zero-point energy unless they say so. The slab is Al48Cu24, with its lowest 30 atoms held, in a cell of 1.41 nm² by 20 Å, with a dipole correction. Its k-mesh is 2×2 shifted for structures and 3×3 shifted for energies, which are extrapolated from a Gaussian smearing of 0.2 eV. Each energy had a search for lower electronic states. rev-vdW-DF2's also tested for a magnet, and the other methods have spin only where it found one. Free molecules and solids were relaxed in rev-vdW-DF2 too, in cells and meshes of their own, and each method has one cutoff for them and the slab. Atoms count as bonded within 1.22 times the sum of their covalent radii plus 0.1 Å, and hollows of different stacking aren't told apart. Wavenumbers are with the slab held still, so by the reduced mass the stretch of a bond to one of its atoms is too low, by up to about half where that atom is much the lighter.", "search": "The learned potential PET-MAD relaxed 32 starts, which were made by docking it at random sites. Another learned potential relaxed 48 more starts. DFT relaxed 3 of the proposed structures.", "known_errors": ["Against 9 binding energies of H, O and small molecules on Ru, Rh and Ir, derived from measurements, the mean absolute error was 0.33 eV (29% of the mean size) in rev-vdW-DF2, 0.49 (43%) in r²SCAN+rVV10, 0.33 (29%) in optB88-vdW and 0.29 (25%) in RPBE. In rev-vdW-DF2, all of them were too strong. RPBE's error is mostly that of NH₃ and two alkanes, which it binds too weakly or not at all. In rev-vdW-DF2, 7 differences between them of over 0.2 eV (0.61 on average) were 25% off, and 100% had the right sign. So rev-vdW-DF2 missed our pass mark (0.2 eV and 25%, with differences under 50% off and 85% right in sign). Trends between faces are barely tested. No measured case had a halogen, a precursor or a large ligand, or was on Mo or a compound.", "A random 75 early fragments were searched again, about three times as hard and from another seed. In rev-vdW-DF2 that found a state over 0.1 eV lower (3% of a mean formation energy) in 6 of them, by at most 0.8 eV. The larger ones among them had had about 50 to 65 starts on PET-MAD, where later ones have 112."], "formation_energy_eV": {"reaction": "0.5 H2(g) → H*", "rev-vdW-DF2": -0.25, "r²SCAN+rVV10": -0.41, "optB88-vdW": -0.23, "RPBE": -0.17, "range": "0.24 eV, 91% of their mean size (0.18 eV without RPBE)", "signs": "agree"}, "in_rev-vdW-DF2": {"bonded": "H to 1 Al and 1 Cu", "bonds_to_the_slab_Å": {"H1–Cu(s)": [1.7], "H1–Al(s)": [1.74]}, "bader_charge_e": -0.59, "work_function_eV": {"clean": 4.6, "with_it": 4.59}, "d_band_centre_of_the_bonded_atoms_when_clean_eV": -3.3, "largest_move_of_a_slab_atom_Å": 0.11, "wavenumbers_cm-1": "410 1015 1281", "poses_and_their_eV_above_it_on_the_structures_mesh": [["H to 1 Al and 1 Cu", 0.0], ["H to 1 Al and 1 Cu", 0.29]], "structure_Å": "H1 0.00 0.00 1.00; Cu(s) 0.72 -0.92 -0.24; Al(s) -0.72 1.15 -0.08"}, "run_times": ["a search for a fragment's poses with the learned potential PET-MAD (73 atoms): 34 s on 16 vCPUs (AMD EPYC).", "relaxations with a learned potential, and not DFT (73 atoms): 2 s on one shared H100.", "rev-vdW-DF2 relaxation of a slab, 4 runs (72 to 73 atoms): 27 to 53 s each on 16 vCPUs (AMD EPYC, Intel Xeon).", "rev-vdW-DF2 single point on a slab, with a search for lower electronic states, 3 runs (72 to 73 atoms): 13 to 301 s each on 16 vCPUs (AMD EPYC, Intel Xeon).", "r²SCAN+rVV10 single point on a slab, with a search for lower electronic states, 2 runs (72 to 73 atoms): 148 to 231 s each on 16 vCPUs (Intel Xeon).", "optB88-vdW single point on a slab, with a search for lower electronic states, 2 runs (72 to 73 atoms): 34 to 75 s each on 16 vCPUs (AMD EPYC, Intel Xeon).", "RPBE single point on a slab, with a search for lower electronic states, 2 runs (72 to 73 atoms): 50 to 109 s each on 16 vCPUs (Intel Xeon).", "rev-vdW-DF2 force constants of an adsorbate by finite differences in the DFT code (73 atoms): 143 s on 16 vCPUs (Intel Xeon)."]}